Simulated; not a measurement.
{"formula": "LaRu4Sb12", "space_group": "Im-3", "property": "relaxed structure and ground state", "method": {"name": "MS2", "program": "VASP 6.6.1", "in_general": "The crystal is relaxed with density functional theory in VASP, a plane-wave PAW code, using MS2, a meta-GGA functional, with spin. DFT starts from a learned potential's guess (PET-MAD or PET-OMat) where that lies near the starting structure, and from the starting structure too where the guess goes far. A few collinear magnetic orders are tried wherever a moment survives, and the relaxation keeps the starting symmetry unless such an order lowers it. All this is at 0 K, for perfectly ordered crystals, without zero-point energy, spin–orbit coupling, a Hubbard U or long-range dispersion forces. VASP gives the energies, forces and stresses, and our own optimiser moves the atoms and the cell, with the stress corrected for the finite cutoff. In our tests, runs on one structure settled in states up to 0.17 eV per atom apart, and volumes were up to 8% too small."}, "structure": {"cell": {"a": 9.295}, "sites": [["La", "2a", 0, 0, 0], ["Ru", "8c", 0.25, 0.25, 0.25], ["Sb", "24g", 0, 0.1587, 0.3413]], "relaxed_in": "MS2", "starting_structure": "a calculated one from the Materials Project", "before_relaxation": {"space_group": "Im-3", "cell": {"a": 9.337}, "sites": [["La", "2a", 0, 0, 0], ["Ru", "8c", 0.25, 0.25, 0.25], ["Sb", "24g", 0, 0.1586, 0.3412]]}}, "values": {"volume_Å3_per_atom": 23.62, "density_g_per_cm3": 8.29, "formation_energy_eV_per_atom": -0.41, "band_gap_eV": 0.0, "magnetic_order": "none"}, "notes_on_the_results": {"notes": ["Relaxed LaRu₄Sb₁₂: space group Im-3, 17 atoms in the primitive cell, 23.62 Å³ per atom, 8.29 g/cm³", "Neighbours: La has 12 Sb at 3.50 Å [distorted icosahedron]. Ru has 6 Sb at 2.62 Å [octahedron, angles 84 to 96°]. Sb has 2 Ru at 2.62 Å (125° apart), 2 Sb at 2.95 Å and 1 La at 3.50 Å.", "Formation energy: −0.410 eV per atom, from double hcp La (space group P6_3/mmc), hcp Ru (space group P6_3/mmc) and rhombohedral Sb (space group R-3m).", "Magnetism: no moments survive from a start with parallel spins.", "Band gap (MS2): none, so it is a metal. The density of states at the Fermi level, averaged over about 0.1 eV, is 0.46 per eV per atom."]}, "run_times": {"this_calculation": ["VASP, MS2 single point (17 atoms, 3×3×3 k-mesh, spin-polarised, light settings): 13 min on 4 vCPUs (AMD EPYC).", "VASP, MS2 single point (17 atoms, 5×5×5 k-mesh): 7.2 min on 16 vCPUs (Intel Xeon).", "The learned potential PET-OMat, finite-difference Hessian to precondition DFT's relaxation (17 atoms): 11 s on 4 vCPUs (AMD EPYC).", "VASP, MS2 relaxation (17 atoms, 4×4×4 k-mesh, 3 steps): 26 min on 16 vCPUs (AMD EPYC).", "VASP, MS2 single point with band energies (17 atoms, 5×5×5 k-mesh, bands at 23 k-points): 11 min on 16 vCPUs (Intel Xeon).", "Together these used 13 vCPU-hours."]}}